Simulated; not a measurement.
{"formula": "KLu(SO4)2", "space_group": "R-3", "property": "Bader charges", "method": {"name": "r²SCAN, with Bader's analysis of the density", "program": "our DFT code", "known_error": "In our tests on over 100 crystals, our DFT code's and VASP's mean charges of an element differed by 0.01 e in the median, and by about 0.3 e at most, in perchlorates, where our DFT code's match a calculation with all the electrons."}, "notes": ["A Bader charge is not an oxidation state: in a salt it's usually smaller, and in an alloy it also counts how the atoms share the space.", "Our own script averages the atoms' charges, and gives any maximum of the density on a bond between two like atoms of a non-metal or metalloid to those atoms.", "The remaining notes are on the crystal's structure and ground state.", "The gap in r²SCAN is typically 20 to 30% too narrow, by our tests."], "values": {"mean_charges_e": {"K": 0.91, "Lu": 2.35, "S": 4.1, "O": -1.43}, "mean_basin_volumes_Å3": {"K": 20.4, "Lu": 12.0, "S": 3.5, "O": 16.3}}, "structure": {"cell": {"a": 5.059, "c": 23.001}, "sites": [["K", "3a", 0, 0, 0], ["Lu", "3b", 0, 0, 0.5], ["S", "6c", 0, 0, 0.2464], ["O", "6c", 0, 0, 0.3092], ["O", "18f", 0.0223, 0.2861, 0.2234]], "relaxed_in": "r²SCAN", "starting_structure": "a calculated one, made by putting other elements into a structure from the Materials Project or the Crystallography Open Database and relaxing it with the learned potential PET-OMat"}, "ground_state": {"method": "r²SCAN", "program": "our DFT code", "energy_above_hull_meV_per_atom": 0, "magnetic_order": "none"}, "run_times": {"this_property": ["Our DFT code, r²SCAN single point with Bader charges (12 atoms, 256 k-points): 46 s on 4 vCPUs (Intel Xeon)."]}}